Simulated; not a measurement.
{"formula": "W3MoSe6S2", "space_group": "P3m1", "property": "Seebeck coefficient against doping and temperature", "of": {"carriers": "holes"}, "method": {"name": "Boltzmann equation at a constant relaxation time, on r²SCAN's bands with spin–orbit coupling and without rVV10", "program": "The DFT code and BoltzTraP2 26.3.1", "known_error": "In our tests on 18 doped crystals with gaps under 1 eV in r²SCAN, it missed 76 measured coefficients by 24 μV/K in the median, and nine in ten by under 100. Our checks add no k-points between the lines that a note describes, so a value can occasionally be off by several times what they show, above all where many bands cross near an edge, as in a supercell."}, "notes": ["The undoped values hang on the gap, and the coefficient above all on the assumption that electrons and holes have the same relaxation time. At 300 K they hold only for a perfect crystal, since a real one's defects can outnumber so few carriers.", "Each mass is that of one parabolic band with as many holes and the same conductivity or Seebeck coefficient. Those are of the holes alone, and count the undoped crystal's own among them.", "While one sign of carrier conducts, the coefficient depends on how the relaxation time changes with energy, and not on its length. The second set of values has scattering in proportion to the density of states, which in doped crystals missed measurements by more, nearly always falling short, and sometimes had the wrong sign.", "The highest power factor is sought among the dopings of 10¹⁷ to 10²¹ per cm³ that give the coefficient the carriers' own sign, and leave the Fermi level within 0.5 eV of the gap.", "Doping only moves the Fermi level in the static crystal's bands, which is crude at 10²¹ per cm³. Phonon drag and polarons are left out, and whether the crystal can be so doped or so heated isn't calculated."], "caution": "Some of these results are doubtful; see the notes after them.", "values": {"net_doping_per_cm3": [1e+18, 1e+19, 1e+20, 1e+21], "seebeck_coefficient_microvolt_per_K": {"300 K": [526, 328, 136, 29], "600 K": [447, 398, 205, 64], "900 K": [-30, 319, 252, 97]}, "seebeck_coefficient_with_scattering_by_density_of_states_microvolt_per_K": {"300 K": [510, 312, 122, 8], "600 K": [218, 368, 176, 21], "900 K": [-258, 112, 207, 39]}, "seebeck_coefficient_by_axis_microvolt_per_K": {"a": {"300 K": [527, 329, 136, 29], "600 K": [443, 396, 203, 61], "900 K": [-39, 313, 249, 93]}, "c": {"300 K": [467, 271, 131, 27], "600 K": [645, 456, 283, 107], "900 K": [563, 515, 333, 145]}}, "conductivity_over_relaxation_time_1e18_per_ohm_m_s": {"300 K": [0.036, 0.36, 3.4, 25], "600 K": [0.039, 0.33, 3.2, 25], "900 K": [0.24, 0.37, 2.9, 24]}, "conductivity_over_relaxation_time_by_axis_1e18_per_ohm_m_s": {"a": {"300 K": [0.053, 0.52, 5.0, 36], "600 K": [0.058, 0.48, 4.6, 35], "900 K": [0.36, 0.54, 4.2, 33]}, "c": {"300 K": [0.0027, 0.025, 0.15, 3.6], "600 K": [0.0026, 0.024, 0.24, 4.4], "900 K": [0.011, 0.033, 0.32, 4.7]}}, "undoped_seebeck_coefficient_microvolt_per_K": {"300 K": -255, "600 K": -140, "900 K": -95}, "undoped_seebeck_coefficient_with_scattering_by_density_of_states_microvolt_per_K": {"300 K": -706, "600 K": -399, "900 K": -288}, "undoped_seebeck_coefficient_by_axis_microvolt_per_K": {"a": {"300 K": -268, "600 K": -148, "900 K": -103}, "c": {"300 K": 1128, "600 K": 750, "900 K": 557}}, "undoped_conductivity_over_relaxation_time_1e18_per_ohm_m_s": {"300 K": 4.5e-05, "600 K": 0.026, "900 K": 0.25}, "undoped_conductivity_over_relaxation_time_by_axis_1e18_per_ohm_m_s": {"a": {"300 K": 6.7e-05, "600 K": 0.038, "900 K": 0.37}, "c": {"300 K": 1.3e-06, "600 K": 0.00067, "900 K": 0.0096}}, "undoped_carriers_of_each_sign_per_cm3": {"300 K": 460000000000000.0, "600 K": 2.8e+17, "900 K": 3e+18}, "fermi_level_below_the_valence_band_top_eV": {"300 K": [-0.1, -0.04, 0.04, 0.28], "600 K": [-0.24, -0.13, 0.01, 0.27], "900 K": [-0.32, -0.23, -0.04, 0.25]}, "conductivity_mass_in_electron_masses": {"300 K": [0.78, 0.79, 0.83, 1.1], "600 K": [0.86, 0.87, 0.89, 1.1], "900 K": [0.94, 0.94, 0.96, 1.2]}, "seebeck_mass_in_electron_masses": {"300 K": [1.3, 1.3, 1.1, 0.96], "600 K": [1.1, 1.1, 1.1, 1.1], "900 K": [1.1, 1.1, 1.1, 1.2]}, "highest_power_factor_over_relaxation_time_1e10_W_per_m_K2_s": {"300 K": 6.5, "600 K": 14, "900 K": 24}, "doping_at_that_power_factor_per_cm3": {"300 K": 7e+19, "600 K": 2e+20, "900 K": 4e+20}, "seebeck_coefficient_at_that_power_factor_microvolt_per_K": {"300 K": 166, "600 K": 158, "900 K": 148}, "gap_of_these_bands_eV": 0.57}, "structure": {"cell": {"a": 3.266, "c": 25.963}, "sites": [["W", "1a", 0, 0, 0], ["W", "1a", 0, 0, 0.5003], ["W", "1b", "1/3", "2/3", 0.2459], ["Mo", "1b", "1/3", "2/3", 0.7543], ["Se", "1a", 0, 0, 0.1813], ["Se", "1a", 0, 0, 0.3105], ["Se", "1a", 0, 0, 0.69], ["Se", "1a", 0, 0, 0.8187], ["Se", "1b", "1/3", "2/3", 0.4357], ["Se", "1b", "1/3", "2/3", 0.565], ["S", "1b", "1/3", "2/3", 0.059], ["S", "1b", "1/3", "2/3", 0.941]], "relaxed_in": "r²SCAN+rVV10", "starting_structure": "a calculated one from the Alexandria database"}, "ground_state": {"method": "r²SCAN+rVV10", "program": "dft", "energy_above_hull_meV_per_atom": 12, "magnetic_order": "none"}, "notes_on_the_results": {"notes": ["The undoped crystal's own electrons and holes change the coefficient by 10 μV/K or more up to 10¹⁸ per cm³ at 600 K and up to 10¹⁹ at 900 K, and the second set's often at heavier doping and lower temperature too. Those values, of which some even have their sign reversed, hang on the gap, and on giving electrons and holes the same relaxation time. r²SCAN usually makes a gap too narrow. HSE06 gives these bands a gap of 0.78 eV.", "The bands have a gap of 0.57 eV, against a gap of 0.64 eV without spin–orbit coupling.", "The sums count the calculated bands' states within 1.2 eV of the band edges, with BoltzTraP2's limit on the Fermi function's argument (fd._FD_XMAX) set to 60. For the second set, our script finds the mean squared velocity at each energy in bins of 0.005 meV, on up to eight randomly shifted k-meshes.", "BoltzTraP2 interpolated the bands from 507 k-points that symmetry leaves distinct, and misses further points near the edges by about 1 meV. The crystal's lattice planes lie up to 26.0 Å apart, so each k-point near a band edge was put on a line of 16 across the zone, at right angles to those planes. As a check, the sums were repeated with lines of half as many, and with a Fourier series that is smoother from one line to the next, each time with other random shifts. That changes the given tables of Seebeck coefficients and conductivities by 4% or less, with a coefficient's size taken as at least 86 μV/K and at most 500.", "The values without an axis are for grains of all orientations side by side. It can conduct under 5% as well along c as it does at best, so the coefficient there is of little use, and a few carriers of the other sign can set it.", "The remaining notes are on the crystal's structure and ground state.", "At its size, the gap in r²SCAN+rVV10 is typically 20 to 40% too narrow, by our tests, and can be under half the real one."]}, "run_times": {"this_property": ["r²SCAN single point, 2 runs (12 atoms): 9 s (49 k-points) and 22 s (225 k-points) on 4 vCPUs (AMD EPYC).", "r²SCAN single point with band energies (12 atoms, 144 k-points, bands at 78 k-points): 14 s on 16 vCPUs (AMD EPYC).", "r²SCAN single point with band energies, 2 runs (12 atoms, 144 k-points): 15 s (bands at 6 k-points) and 20 s (bands at 17 k-points) on 4 vCPUs (AMD EPYC).", "r²SCAN+SOC single point with band energies, 3 runs (12 atoms, 144 k-points): from 38 s (bands at 25 k-points) to 69 s (bands at 56 k-points) on 16 vCPUs (Intel Xeon), summing to 2.5 min.", "r²SCAN+SOC single point with band energies, 2 runs (12 atoms, 144 k-points): 2.6 min (bands at 218 k-points) and 3.2 min (bands at 219 k-points) on 16 vCPUs (Intel Xeon).", "BoltzTraP2, band interpolation and Boltzmann transport, 3 runs (12 atoms, 18 bands): from 28 s (263 irreducible k-points) to 1.9 min (507 irreducible k-points) on 4 vCPUs (AMD EPYC), summing to 3.9 min.", "Together these used 2.6 vCPU-hours."]}}